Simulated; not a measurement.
{"formula": "TiSi2", "space_group": "Cmcm", "property": "dilute substitutional solute", "of": {"solute": "Mo"}, "method": {"name": "r²SCAN supercell, relaxed in a fixed cell and corrected for its strain", "program": "dft", "known_error": "In pure non-magnetic metals, plain r²SCAN missed 22 measured heats of solution by 0.13 eV on average and up to 0.5, 32 changes of volume by 0.6 Å³ and up to 3.8, with transition metals' the worst, and 18 bindings with a vacancy by 0.07 eV and up to 0.2, and all three heats at saturation were 0.3 to 0.7 eV too high; no compound was checked."}, "notes": ["One atom of Mo took the place of one of Ti or Si in a supercell of 54 atoms that repeats every 9.3 Å, and the atoms were relaxed in the fixed cell. Each of three unlike sites was calculated.", "No site between the atoms was calculated. Each relaxation kept its starting symmetry, so a lower form with less would have been missed. Zero-point motion and the entropy of vibrations are left out.", "An element's sites are numbered in the order in which the structure lists them."], "structure": {"cell": {"a": 3.526, "b": 13.509, "c": 3.567}, "sites": [["Ti", "4c", 0, 0.1032, 0.25], ["Si", "4c", 0, 0.4417, 0.25], ["Si", "4c", 0, 0.7503, 0.25]], "relaxed_in": "r²SCAN", "starting_structure": "a calculated one from the Materials Project"}, "values": {"replaces": "Ti", "heat_of_solution_from_its_element_eV": -0.31, "chemical_potential_of_the_replaced_atom_for_that_heat_from_its_element_eV": -1.64, "heat_of_solution_at_saturation_eV": 1.11, "change_of_volume_Å3_per_solute_atom": -1.3}, "ground_state": {"method": "r²SCAN", "program": "dft", "energy_above_hull_meV_per_atom": 0, "magnetic_order": "none"}, "notes_on_the_results": {"notes": ["Its heat of solution on Ti is −0.31 eV, counted from bcc Mo (space group Im-3m), so dissolving it gives off heat. That is for the growth of the host that favours the solute most, with a chemical potential, counted from the element at 0 K, of −1.64 eV for Ti, in equilibrium with elemental Si. It would be 1.24 eV on Si1 and 1.76 eV on Si2, in the growth that favours each. At saturation the heat on Ti is 1.11 eV, with chemical potentials, counted from the elements at 0 K, of −1.32 eV for Mo and −1.54 eV for Ti, in equilibrium with solid MoSi₂ from the Materials Project. The higher that is, the less dissolves.", "Relaxing moves the nearest atoms: 10 Si by 0.02 Å outwards on average. By the cell's stress and the host's bulk modulus, each atom of Mo would shrink the crystal by 1.3 Å³, or 9% of a mean atom's volume. The Mo has next to no moment."]}, "run_times": {"this_property": ["Choice of a supercell: 3 s on 16 vCPUs (AMD EPYC).", "r²SCAN single point, 9 runs: from 13 s (6 atoms, 1,800 k-points) to 1.9 min (54 atoms, 200 k-points) on 16 vCPUs, summing to 9.6 min.", "r²SCAN relaxation in a fixed cell, 6 runs (54 atoms, 3×3×3 k-mesh): from 25 s (5 steps) to 53 s (6 steps) on 16 vCPUs (AMD EPYC), summing to 3.4 min.", "Together these used 3.5 vCPU-hours.", "Its runs, timed or not, include those on the perfect crystal, but not any shared ones behind its elements' energies and its competing phases."]}}